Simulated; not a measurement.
{"formula": "TiRh6Al", "space_group": "P4/mmm", "property": "optical response and colour of a metal", "method": {"name": "r²SCAN", "program": "dft", "known_error": "In our tests on 21 metals, its reflectance near 633 nm missed the measured one by 4 percentage points in the median, but by 19 to 28 in copper, TiN and AuAl₂, and in an earlier test by 38 in VN."}, "notes": ["The spectrum is that of independent particles, without local fields or spin–orbit coupling. The free electrons' damping isn't calculated, but taken as 0.1 eV. The transitions between bands are smeared by 0.1 eV, and their lifetimes, which would smooth peaks and dips, are left out.", "A reflectance is a flat surface's at normal incidence, and the colour is that of its mirror reflection in daylight. They and ε are means over polarisations. The film is free-standing and has that mean ε, and the sunlight is AM1.5G. The sphere is far smaller than the wavelength, and a value for a range is a mean over photon energy. The dip is the lowest clear local minimum from 390 to 750 nm, and its place is only rough.", "The lowest plasmon is taken as the first energy at which ε₁ rises through zero with an ε₂ under 2, or under 5 if that zero is sharp. The strongest peak of energy loss can lie far higher. Over 8 eV ε₁ often grazes zero, so the plasmon can be many eV wide, and another zero could have counted. Its energy hasn't been tested against measurement."], "structure": {"cell": {"a": 5.388, "c": 3.805}, "sites": [["Ti", "1a", 0, 0, 0], ["Rh", "2f", 0, 0.5, 0], ["Rh", "4k", 0.2522, 0.2522, 0.5], ["Al", "1c", 0.5, 0.5, 0]], "relaxed_in": "r²SCAN", "starting_structure": "a calculated one from the Alexandria database"}, "values": {"unscreened_plasma_energy_of_free_electrons_eV": 4.64, "least_unscreened_plasma_energy_over_polarisations_eV": 4.57, "polarisation_of_plasmon_and_onset": "none, as they are those of the mean ε", "lowest_plasmon_eV": 21.57, "interband_onset_eV": null, "reflectance_percent": {"450 nm": 66, "550 nm": 68, "633 nm": 69, "650 nm": 69}, "permittivity_at_633_nm": {"ε1": -9.9, "ε2": 40}, "dip_in_reflectance": {"wavelength_nm": 480, "reflectance_percent": 64}, "interband_ε2": {"0.5 eV": 81, "0.75 eV": 56, "1 eV": 68, "1.25 eV": 54, "1.5 eV": 55, "2 eV": 40, "3 eV": 24, "5 eV": 6.5}, "plasmonic_quality_−ε1/ε2_at_633_nm": 0.25, "colour_CIELAB": {"L*": 86, "a*": 1, "b*": 2, "C*": 3}, "sunlight_absorbed_by_an_opaque_piece_percent": 31, "daylight_through_a_10_nm_film_percent": 12, "width_of_hyperbolic_range_eV": 0.0, "absorption_of_a_small_sphere_in_water_um2_per_um3": {"400 to 700 nm": 8.6, "700 to 1350 nm": 2.6}, "mean_interband_ε2_from_800_to_2500_nm": 60}, "ground_state": {"method": "r²SCAN", "program": "dft", "energy_above_hull_meV_per_atom": 42, "magnetic_order": "none"}, "notes_on_the_results": {"notes": ["The free electrons' plasma energy is 4.64 eV (4.6 across c and 4.8 along c). The mean ε₁ first rises through zero at 0.77 eV, but with an ε₂ of 61 that is too damped to count as a plasmon. The lowest zero that is sharp, or has little loss, is the plasmon at 21.57 eV.", "The mean ε₂ of the transitions between bands is already over 1 at 0.3 eV, the lowest energy that is looked at, so no onset is given. A clear window, in which it stays under 1 just above the plasmon, is looked for only where the plasmon lies under 5 eV.", "The absorption of a small sphere of it in water has no strong, clear peak between 0.5 and 5 eV, but rises to 77 μm² per μm³ by 5 eV. The sphere's plasmon needs ε₁ near −3.5 and a small ε₂.", "From 1.15 eV to 1.31 eV, ε₁ is negative for one polarisation and positive for another, and that is the widest of several such stretches. But to count as hyperbolic it has to be larger in size than ε₂ in both, and no such range is 0.05 eV wide. Within that stretch it comes nearest at 1.26 eV, where ε is −1.0 + 53i across c and 1.2 + 60i along c."]}, "run_times": {"this_property": ["r²SCAN single point with independent-particle optics (8 atoms, 512 k-points, 131 bands, k·p interpolation between the k-points): 1.9 min on 4 vCPUs (AMD EPYC)."]}}